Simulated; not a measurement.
{"formula": "LaAlIrO6", "space_group": "P-31c", "property": "refractive index and optical absorption", "method": {"name": "r²SCAN by independent particles, moved to HSE06's gap, without excitons, local fields, phonons or spin–orbit coupling", "program": "dft", "known_error": "We have no test on magnets, and in our tests on 54 other crystals with direct gaps over 1.2 eV, it missed the refractive index measured below the gap by 3% on average."}, "notes": ["Spin–orbit coupling, which is left out, may change the gap and this spectrum.", "The onsets share the error of HSE06's gap. In our one test on a magnet of a 4d or 5d metal HSE06's gap was about 2 eV wider than the measured one, and in 44 magnetic insulators of 3d metals it missed by 0.7 eV on average.", "The remaining notes are on the crystal's structure and ground state.", "The magnetic orders were compared without spin–orbit coupling, which is strong on Ir, and can change which is lowest.", "r²SCAN can choose the wrong magnetic order, or give one to a crystal that really has none."], "caution": "Some of these results are doubtful; see the notes after them.", "structure": {"cell": {"a": 5.056, "c": 10.434}, "sites": [["La", "2b", 0, 0, 0], ["Al", "2c", "1/3", "2/3", 0.25], ["Ir", "2d", "2/3", "1/3", 0.25], ["O", "12i", 0.0035, 0.3739, 0.1488]], "relaxed_in": "r²SCAN", "starting_structure": "a calculated one from the Alexandria database"}, "values": {"refractive_index_at_long_wavelengths": 2.39, "electronic_permittivity": 5.69, "refractive_index_at_589_nm": 3.02, "refractive_index_at_589_nm_by_polarisation": {"across c": 3.14, "along c": 2.77}, "birefringence_at_long_wavelengths": 0.138, "birefringence_at_589_nm": 0.506, "abbe_number": null, "onset_of_direct_absorption_at_1_per_μm_eV": 2.07, "onset_above_band_gap_eV": 0.22, "onset_of_direct_absorption_at_10_per_μm_eV": 2.25, "direct_absorption_at_589_nm_per_μm": 2.2, "efficiency_of_an_ideal_solar_cell_0.5_μm_thick_by_direct_absorption_percent": 19.0}, "ground_state": {"method": "r²SCAN", "program": "dft", "energy_above_hull_meV_per_atom": 16, "magnetic_order": "antiferromagnetic", "kind_of_order_is_decided_in_this_method": false}, "notes_on_the_results": {"notes": ["Every transition is moved up by 1.19 eV, which makes the least direct gap 2.01 eV, as in HSE06. The band gap in HSE06 is 1.85 eV, and without phonons nothing is absorbed between the two.", "The transition across r²SCAN's least direct gap is forbidden or nearly so: its Kane energy 2|p|²/m is under 0.01 eV. No transition at that point up to 3.0 eV higher has a mean Kane energy of 1 eV.", "Some polarisation reaches 1 per μm at 2.04 eV, and at 2.12 eV all of them do, a spread of 0.09 eV. By axis, it is first reached at 2.09 eV across c and 2.04 eV along c.", "Up to 9 eV, the mean ε₂, smoothed, has peaks of 5.8 at 2.6 eV, 5.5 at 4.0 eV and 5.2 at 7.7 eV.", "Light of 589 nm lies above the direct gap, so the index there is the real part of a complex one, which we haven't tested and which can change fast with the wavelength. The mean index rises by 0.5369 from 656 to 486 nm, for an Abbe number of 3.8, which doesn't count, since the crystal absorbs at or near those wavelengths.", "Sunlight (AM1.5G) offers 18.1 mA/cm² above the band gap of 1.85 eV, of which a film 500 nm thick on a mirror, with no reflection at its front, absorbs 13.3 by direct transitions. With only the radiative loss of a perfect absorber with that gap, a film's efficiency would be 19.0%. That is as uncertain as the absorption near the edge.", "The shift exceeds the gap that it corrects, so the strength of the absorption near the edge is uncertain. Where that absorption is strong, the index is uncertain too, even at long wavelengths. In a magnet one shift for all transitions is crude, and those within an ion's own shell, which colour many such crystals, are missing. Its magnetic order, with its orbitals, has less symmetry than the given structure, and so adds to any difference between polarisations. Domains, or warmth, would average that part out. If p, d or f levels of Ir form a band edge, spin–orbit coupling mixes them, which can brighten a weak or forbidden transition, though not one that parity forbids, and can shrink the spread between polarisations. r²SCAN misplaces the f levels of La, so the transitions from or to them are unreliable.", "The order of its spins splits polarisations that the given structure makes alike, so the spread of the onsets is unsure, and the birefringence may owe something to that order.", "The remaining notes are on the crystal's structure and ground state.", "The magnetic order is undecided, since the states that were compared may fill their orbitals differently.", "Without a U, the gap in r²SCAN of a compound with moments on an open d shell can be several times too narrow."]}, "run_times": {"this_property": ["HSE06 single point with band energies (36 atoms, 16 k-points, bands at 6 k-points, spin-polarised): 1.7 min on 16 vCPUs (AMD EPYC).", "r²SCAN single point with independent-particle optics, 2 runs (36 atoms, 90 k-points, spin-polarised): 50 s (1 k-point for the optics, 114 empty bands) and 35 min (170 empty bands) on 16 vCPUs (AMD EPYC).", "Together these used 9.9 vCPU-hours."]}}